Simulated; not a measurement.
{"formula": "ZrTeS4", "space_group": "P2/m", "property": "refractive index and optical absorption", "method": {"name": "r²SCAN+rVV10 by independent particles, moved to HSE06's gap, without excitons, local fields, phonons or spin–orbit coupling", "program": "dft", "known_error": "In our tests on 54 crystals with direct gaps over 1.2 eV, it missed the refractive index measured below the gap by 3% on average, while Abbe numbers were about a quarter too high, and absorption near the edge was often only half the measured."}, "notes": ["Local fields would lower the index and the absorption most for light polarised perpendicular to its layers. In our tests on four layered semiconductors, that index less the one within the layers was 0.2 to 0.6 too high, so a large birefringence may be half the real one, and a small one many times too small or of the wrong sign. If p, d or f levels of Te form a band edge, spin–orbit coupling mixes them, which can shrink the spread between polarisations.", "The onsets share the error of HSE06's gap. In our tests on 150 semiconductors to which it gave 1 to 4 eV, HSE06 missed the measured gap by 0.3 eV on average, and was up to about 1 eV too narrow in ionic ones.", "Coordinates of k are in the reciprocal axes of the conventional cell.", "The remaining notes are on the crystal's structure and ground state.", "Without spin–orbit coupling, a narrow gap in r²SCAN+rVV10 of a compound of Sb, Te, Hg or Tl can be too wide as well as too narrow."], "caution": "Some of these results are doubtful; see the notes after them.", "values": {"refractive_index_at_long_wavelengths": 3.42, "electronic_permittivity": 11.9, "refractive_index_at_589_nm": 4.59, "refractive_index_at_589_nm_by_polarisation": {"nearly perpendicular to the ab plane": 3.24, "at 4° from a": 5.27, "along b": 5.25}, "birefringence_at_long_wavelengths": 1.028, "birefringence_at_589_nm": 2.027, "abbe_number": null, "onset_of_direct_absorption_at_1_per_μm_eV": 1.66, "onset_above_band_gap_eV": 0.18, "onset_of_direct_absorption_at_10_per_μm_eV": 1.94, "direct_absorption_at_589_nm_per_μm": 17, "efficiency_of_an_ideal_solar_cell_0.5_μm_thick_by_direct_absorption_percent": 26.5}, "structure": {"cell": {"a": 6.568, "b": 3.726, "c": 5.851, "beta": 90.52}, "sites": [["Zr", "1a", 0, 0, 0], ["Te", "1e", 0.5, 0.5, 0], ["S", "2m", 0.3241, 0, 0.2517], ["S", "2n", 0.161, 0.5, 0.7549]], "relaxed_in": "r²SCAN+rVV10", "starting_structure": "a calculated one from the Alexandria database"}, "ground_state": {"method": "r²SCAN+rVV10", "program": "dft", "energy_above_hull_meV_per_atom": 104, "magnetic_order": "none"}, "notes_on_the_results": {"notes": ["Every transition is moved up by 0.34 eV, which makes the least direct gap 1.58 eV, as in HSE06. The band gap in HSE06 is 1.48 eV, and without phonons nothing is absorbed between the two.", "The transition across r²SCAN+rVV10's least direct gap, at the zone-boundary point k = (0.5, 0, 0), is allowed: its Kane energy 2|p|²/m is 2.06 eV, as a mean over polarisations.", "Some polarisation reaches 1 per μm at 1.59 eV, and at 1.96 eV all of them do, a spread of 0.36 eV. The first polarisation lies at 7° from a and the last along c, 84° apart.", "Up to 9 eV, the mean ε₂, smoothed by 0.1 eV, has peaks of 18 at 2.5 eV and 16 at 4.0 eV.", "Light of 589 nm lies above the direct gap, so the index there is the real part of a complex one, which we haven't tested and which can change fast with the wavelength. The mean index doesn't rise from 656 nm to 486, where it is 4.42 and 3.84, so it has no Abbe number.", "The mean indices, the absorption, its onsets and the efficiency are from n and k averaged over the three principal polarisations, whose permittivities are the eigenvalues of the complex tensor. The electronic permittivity is the mean of those eigenvalues in the static limit, and so needn't be the mean index squared. At 589 nm the three polarisations have indices of 3.25, 5.25 and 5.27, and coefficients 4πk/λ of 1.4, 7.2 and 44 per μm. The onsets that are given for single polarisations are for linear ones, which needn't be these. Where the polarisations differ much, a real film or powder can be far from their mean, depending on its grains' size and orientation.", "Sunlight (AM1.5G) offers 29.6 mA/cm² above the band gap of 1.48 eV, of which a film 500 nm thick on a mirror, with no reflection at its front, absorbs 24.4 by direct transitions. With only the radiative loss of a perfect absorber with that gap, a film's efficiency would be 26.5%.", "Spin–orbit coupling, which is left out, narrows the least direct gap by 0.09 eV, and may move the onsets by as much."]}, "run_times": {"this_property": ["HSE06 single point with band energies (6 atoms, 96 k-points, bands at 7 k-points): 18 s on 16 vCPUs (AMD EPYC).", "r²SCAN+rVV10 single point with independent-particle optics (6 atoms, 120 k-points, 60-point k-mesh for the optics, 58 bands, k·p interpolation between the k-points): 25 s on 4 vCPUs (AMD EPYC).", "r²SCAN+rVV10 single point with independent-particle optics (6 atoms, 120 k-points, 1 k-point for the optics, 15 empty bands): 13 s on 4 vCPUs (AMD EPYC).", "Together these used 7.3 vCPU-minutes."]}}